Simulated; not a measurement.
{"formula": "AgCl", "space_group": "Fm-3m", "property": "sound speeds, the Debye temperature, and rough estimates of the thermal conductivity", "method": {"name": "Christoffel's equation for sound, starting from the crystal as relaxed in revTPSS", "program": "VASP 6.6.1", "run_in": "revTPSS", "by_quantity": ["Debye temperature, longitudinal speed of sound, transverse speed of sound: revTPSS, from the elastic constants"], "in_general": "The elastic constants, from strained cells in the ground state's own method, give the speeds and the Debye temperature. Cahill's model gives the conductivity of a glass, and Slack's formula a rough one for the crystal, with no scattering calculated and the anharmonicity guessed from Poisson's ratio. In our test on 51 measured crystals, with r²SCAN's elastic constants, Slack's was typically off by a factor of 2.6, either way. The ground state's own program gives the stresses. Our own scripts fit the elastic constants to them, and apply the published formulas."}, "caution": "Some of these results are doubtful; see the notes after them.", "values": {"longitudinal_sound_speed_of_a_polycrystal_in_km/s": 3.18, "shear_sound_speed_of_a_polycrystal_in_km/s": 1.0, "Debye_mean_of_the_sound_speeds_in_km/s": 1.03, "highest_sound_speed_in_any_direction_in_km/s": 3.55, "lowest_sound_speed_in_any_direction_in_km/s": 0.64, "acoustic_impedance_of_a_polycrystal_in_MRayl": 17.9, "Debye_temperature_from_the_elastic_constants_in_K": 111, "least_lattice_thermal_conductivity_at_300_K_by_Cahill's_model_in_W/(m_K)": 0.36, "lattice_thermal_conductivity_at_300_K_by_Slack's_formula_in_W/(m_K)": 0.2}, "structure": {"cell": {"a": 5.527}, "sites": [["Ag", "4a", 0, 0, 0], ["Cl", "4b", 0.5, 0.5, 0.5]], "relaxed_in": "revTPSS", "starting_structure": "a measured one from the Crystallography Open Database"}, "notes_on_the_results": {"notes": ["Sound, from the elastic constants by VASP's revTPSS: in a polycrystal 3.18 km/s lengthwise and 1.00 in shear, from a bulk modulus of 49.6 GPa, a shear modulus of 5.6 GPa and a density of 5.64 g/cm³. Its acoustic impedance is 17.9 MRayl.", "The three waves' speeds in km/s are 3.55, 0.64 and 0.64 along a. Over all directions they range from 0.64 to 3.55.", "Debye temperature: 111 K, from a mean speed of 1.03 km/s, which is over the single crystal's directions and weights the slowest waves most.", "Cahill's model gives 0.36 W/(m K) at 300 K for the conductivity that its lattice would have as a glass, which is roughly the least that it could have.", "Slack's formula gives 0.15 W/(m K) at 300 K, for 2 atoms in the primitive cell and a Grüneisen parameter of 3.26, which is only guessed from Poisson's ratio, 0.45. No scattering of phonons was calculated. That is under the value for a glass, so one of the two estimates has failed here."]}, "run_times": {"this_calculation": ["The learned potential PET-OMat, finite-difference Hessian to precondition DFT's relaxation, 2 runs (2 atoms): 1 s each on 4 vCPUs (AMD EPYC).", "VASP, revTPSS relaxation in a fixed cell for the elastic constants, 2 runs (2 atoms, 11×11×11 k-mesh, 1 step): 29 to 42 s each on 16 vCPUs (AMD EPYC).", "Together these used 19 vCPU-minutes."]}}